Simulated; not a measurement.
{"formula": "RhAuZn2", "space_group": "P4/mmm", "property": "orbital make-up of the electronic states", "method": {"name": "r²SCAN, with Löwdin's projections of the states", "program": "our DFT code", "known_error": "In our tests on 61 crystals, our DFT code and VASP agreed within 0.05 eV on a centre and 1 point on a share nine times in ten, but another choice of orbitals often changes a share by 10 to 60% of itself, and typically moves a centre by 0.1 eV, or by 0.3 for an early metal's d and 0.7 for a metal's p."}, "notes": ["Our DFT code projects the states on free atoms' orbitals, made orthogonal by Löwdin's method, and our own script averages over energy, so counts and shares are approximate.", "A shell's centre is the mean energy of the middle 80% of its filled states, over all its element's atoms, and its marks are the means around their 10% and 90% points. Its count includes its share of the bonds, so a formally empty shell has one too.", "In our tests against measurement (in arXiv:1505.05245 and arXiv:2007.11150), r²SCAN put the d states of Zn and Cd 1.6 to 3.2 eV too high.", "Energies are from the Fermi level, and states are counted down to −12 eV, or −17 for Zn 3d. A shell may have gaps between its marks, so its centre is a mean and needn't be a level. Weight in a distant band can pull a mark far out, and the centre too.", "Densities of states are of both spins, and are converged to about 5%, except beside narrow peaks and in dips. Those at the Fermi level are averaged over about 0.1 eV, so beside a steep edge they take in its tail.", "These states are calculated without spin–orbit coupling, which would split Au 5d."], "caution": "Some of these results are doubtful; see the notes after them.", "structure": {"cell": {"a": 4.056, "c": 3.478}, "sites": [["Rh", "1a", 0, 0, 0], ["Au", "1c", 0.5, 0.5, 0], ["Zn", "2e", 0, 0.5, 0.5]], "relaxed_in": "r²SCAN", "starting_structure": "a calculated one from the Open Quantum Materials Database"}, "values": {"filled_shells": {"Rh 4d": {"electrons_per_atom": 8.8, "centre_eV": -2.25, "lower_mark_eV": -5.1, "upper_mark_eV": -1.0}, "Au 5d": {"electrons_per_atom": 9.7, "centre_eV": -5.38, "lower_mark_eV": -7.4, "upper_mark_eV": -3.2}, "Zn 3d": {"electrons_per_atom": 10.0, "centre_eV": -7.56, "lower_mark_eV": -8.0, "upper_mark_eV": -6.5}}, "states_at_the_fermi_level_per_eV_per_atom": 0.17, "mean_states_per_eV_per_atom_in_ranges_from_the_fermi_level": {"−1.5 to 0 eV": 0.42, "−0.3 to 0 eV": 0.19, "0 to 0.3 eV": 0.19, "0 to 1.5 eV": 0.31}, "shares_at_the_fermi_level_percent": {"Rh 4d": 40, "Au 5d": 3, "Zn 3d": 1, "the rest": 55}, "states_at_the_fermi_level_per_eV_per_atom_of_its_element": {"Rh 4d": 0.28, "Au 5d": 0.024, "Zn 3d": 0.005}}, "ground_state": {"method": "r²SCAN", "program": "our DFT code", "energy_above_hull_meV_per_atom": 0, "magnetic_order": "none"}, "notes_on_the_results": {"notes": ["Within 1.5 eV of the Fermi level the density of states, per eV and atom and averaged over about 0.1 eV, is highest (0.83) at the lower end of that range. Within 1.5 eV of the Fermi level it is lowest (0.17) at the Fermi level.", "The rest of the states lies in shells that aren't named, such as most elements' outer s, or in no orbital, as between the atoms. At the Fermi level it is so large that the named shells are a poor description. Most metals' empty p shells aren't projected on, so their neighbours' counts and shares take in part of that weight."]}, "run_times": {"this_property": ["Our DFT code, r²SCAN single point with density of states (4 atoms, 810 k-points, 4,864-point k-mesh for the density of states): 18 s on 4 vCPUs (AMD EPYC)."]}}